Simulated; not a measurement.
{"formula": "VS2", "space_group": "P-3m1", "property": "shifts of the vibrations at Γ with pressure", "method": {"name": "harmonic modes at Γ, from force constants by displacements in r²SCAN+rVV10, in cells with 2% less and more volume, with the shape and atoms relaxed, in the same magnetic order", "program": "The DFT code, with our own scripts for the modes and their slopes", "known_error": "In our only test on a metal, Sb, the slope was nearly twice the measured one, while in 14 insulators without moments, half of 62 measured slopes, all under 10 cm⁻¹ per GPa, were met within 0.4."}, "notes": ["A Grüneisen parameter is −d ln ν/d ln V, and a slope is that times the frequency over the bulk modulus, both at zero pressure and 0 K.", "In our tests, two codes' Grüneisen parameters differed by up to 0.15 for lines above 170 cm⁻¹, and mostly by up to 0.4 for those from 90 to 150, and none under 90 was compared. For a line near 90 cm⁻¹ that pressure softens fast, they were −5.9 and −4.4.", "The k-points can move a metal's low modes far: in our tests a denser mesh raised one by half in one metal, and made a large imaginary one real in another.", "The remaining notes are on the crystal's structure and ground state.", "A real form can lie above another if it is made at high pressure or temperature. DFT can also misrank two forms, as r²SCAN puts rutile above anatase, and hcp Co above bcc.", "r²SCAN+rVV10 can give a metal moments that are too large, or that the real one lacks, and can choose the wrong order."], "caution": "Some of these results are doubtful; see the notes after them.", "values": {"highest_mode_slope_cm-1_per_GPa": 5.2, "highest_mode_gruneisen_parameter": 0.47, "least_gruneisen_parameter_of_modes_from_50_cm-1": 0.47, "modes": [{"frequency_cm-1": 128, "symmetry": "Eu", "allowed_in": "infrared", "gruneisen_parameter": 3.1, "slope_cm-1_per_GPa": 11.2, "kinetic_energy_and_motion": "V 56%, S 44%; stretches V–S"}, {"frequency_cm-1": 248, "symmetry": "Eg", "allowed_in": "Raman", "gruneisen_parameter": 0.53, "slope_cm-1_per_GPa": 3.8, "kinetic_energy_and_motion": "S 100%"}, {"frequency_cm-1": 355, "symmetry": "A1g", "allowed_in": "Raman", "gruneisen_parameter": 0.56, "slope_cm-1_per_GPa": 5.6, "kinetic_energy_and_motion": "S 100%"}, {"frequency_cm-1": 393, "symmetry": "A2u", "allowed_in": "infrared", "gruneisen_parameter": 0.47, "slope_cm-1_per_GPa": 5.2, "kinetic_energy_and_motion": "V 56%, S 44%; stretches V–S"}], "bulk_modulus_GPa": 35, "percent_change_of_axes_for_1_percent_of_volume": {"a": 0.13, "c": 0.75}}, "structure": {"cell": {"a": 3.257, "c": 5.747}, "sites": [["V", "1a", 0, 0, 0], ["S", "2d", "1/3", "2/3", 0.2472]], "relaxed_in": "r²SCAN+rVV10", "starting_structure": "a calculated one from the Materials Project"}, "ground_state": {"method": "r²SCAN+rVV10", "program": "dft", "energy_above_hull_meV_per_atom": 27, "magnetic_order": "ferromagnetic", "kind_of_order_is_decided_in_this_method": false}, "notes_on_the_results": {"notes": ["If it's really a metal, free electrons largely hide the infrared lines.", "Its harmonic spectrum, by frozen waves, has a mode of 61i cm⁻¹ at K, so the crystal may distort at 0 K, and all of this is for the undistorted structure. r²SCAN can invent an imaginary mode in a magnetic metal: in our test it gave a stable ferromagnet (hcp Co) a large one, in two programs.", "The remaining notes are on the crystal's structure and ground state.", "Another structure of this formula, one from the Materials Project in space group P6_3/mmc, lies 13 meV per atom below the crystal.", "The magnetic order is undecided, since the lowest states are too close to rank with confidence.", "The V ions lie on a symmetry axis and, by a rough count from the net moment, may have their d level partly filled, and no run started from a Jahn–Teller distortion that alternates from ion to ion. So r²SCAN+rVV10 could have missed a gap that needs such a distortion, or an order of the orbitals or charges.", "The ground state's bands, in r²SCAN+rVV10, touch or overlap only slightly, and that functional can close a real gap."]}, "run_times": {"this_property": ["r²SCAN+rVV10 relaxation in a fixed cell, 7 runs (3 atoms, 4,356 k-points, spin-polarised): from 10 s (1 step) to 18 s (3 steps) on 16 vCPUs (AMD EPYC), summing to 93 s.", "r²SCAN+rVV10 finite-difference Γ-point phonons with their ground state, 3 runs (3 atoms, 4,356 k-points, spin-polarised): 1.9 to 2.5 min each on 16 vCPUs (AMD EPYC), summing to 6.5 min.", "Together these used 2.1 vCPU-hours."]}}